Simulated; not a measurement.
{"step": "Ir(CH2CHCHCH2)(Cp)* → Ir(CH2CHCHCH2)* + (Cp)*", "covered_by": "(Cp)*, 3 in the cell, or 1.9 a nm²", "abbreviations": {"Cp": "cyclopentadienyl, C5H5"}, "face": "Ir(111)", "about": "Part of a network of reactions for the thermal atomic layer deposition of Ir on itself. The slab was cut from the crystal at rev-vdW-DF2's lattice (a = 3.859 Å), and is 11.1 Å thick, with its lowest 67% of atoms held. In rev-vdW-DF2's tests of this slab with Cl, CO and an adatom, a finer k-mesh than the energies' moved an energy of adsorption by up to 0.02 eV (1.0%), a wider cell (where the site was the same) by 0.05 eV (2.3%), and more held layers by 0.06 eV (2.9%), where the percentages are of those energies' mean size.", "method": "Plane-wave PAW DFT in our DFT code. rev-vdW-DF2 made the structures and vibrations, from starts that learned potentials proposed, and r²SCAN+rVV10, optB88-vdW and RPBE are single points on those structures. optB88-vdW is close kin to rev-vdW-DF2, so their agreement shows little. RPBE has no dispersion, so it binds large fragments too weakly, to the slab and to each other. A star marks what is adsorbed. Energies are electronic, with no zero-point energy unless they say so. PET-MAD ran with D3 dispersion. The slab is Ir150, with its lowest 100 atoms held, in a cell of 1.61 nm² by 30 Å, with a dipole correction. Its k-mesh is 2×2 shifted for structures and 3×3 shifted for energies, which are extrapolated from a Gaussian smearing of 0.2 eV. Each energy had a search for lower electronic states. rev-vdW-DF2's also tested for a magnet, and the other methods have spin only where it found one. In a bond or a structure the slab's atoms are marked (s) and the layer's (l), and z is from the slab's highest atom under the layer alone. Atoms count as bonded within 1.22 times the sum of their covalent radii plus 0.1 Å, and hollows of different stacking aren't told apart. Wavenumbers are with the slab held still, so by the reduced mass the stretch of a bond to one of its atoms is too low, by up to about half where that atom is much the lighter. The layer is held still too, so the stretch of a heavy atom's bond to one of its light atoms can be several times too low. The layer's copies are spectators, and whatever the equation names is added to them. Every structure has that same count, which stay whole on the slab but are arranged anew, and its energy is taken against the layer alone, as its own search arranged it, which needn't be the lowest way. What is added can squeeze the spectators into the rest of a small cell, which can cost more than on a wide face at this coverage. Only a metal atom that is added, bare or in a complex, may bond to spectators, and not if one of its ligands is their like. Any other bond to one counts as another species, and so as another step. Whether such a layer would form, or last at a process's temperature, isn't tested here. Each reactant and product is at its lowest found, in a cell of its own with the whole layer. But Ir(CH2CHCHCH2)(Cp)* was sought by landing the free molecule, so a lower form may lie behind a barrier. A path may pass through such a form, and the values still count from the given one.", "the_layer_alone_in_rev-vdW-DF2": {"copies_by_their_bonds": {"C to 1 Ir (×5)": 3}}, "search": "The learned potential PET-MAD began 32 scans, tried tops in 96 further arrangements of the spectators, and refined the lowest. DFT tried 1 of its lowest paths, and a lower one may exist. Moves between sites, of the spectators too, are taken to be faster than the step.", "known_errors": ["Against 15 barriers of small molecules on Ru, Rh, Ir and NiAl, derived from measurements (three are those of functionals that match molecular beams, one of them RPBE), the mean absolute error was 0.41 eV (46% of the mean size) in rev-vdW-DF2, 0.50 (55%) in r²SCAN+rVV10, 0.35 (39%) in optB88-vdW and 0.16 (18%) in RPBE. On average rev-vdW-DF2 put the 7 from the gas 0.56 eV (77%) too low, the 5 splittings on the surface 0.29 eV (31%) too low and the 3 recombinations 0.28 eV (22%) too high. In rev-vdW-DF2, 29 differences between them of over 0.2 eV (0.87 on average) were 58% off, and 86% had the right sign. So rev-vdW-DF2 missed our pass mark (0.2 eV and 25%, with differences under 50% off and 85% right in sign). RPBE met it. Trends between faces are barely tested. No measured case had a halogen, a precursor or a large ligand, or was on Mo or a silicide.", "In all 26 whole reactions that were checked against tabulated enthalpies (of metal halides, carbonyls and RuO₄), all four methods put the way from the gaseous precursor to the film too far uphill, by a mean 1.6 to 1.9 eV a molecule (47% to 57% of the mean size). Their spread doesn't show this error, and how it's shared among the steps is unknown.", "That check is of clean faces. Among spectators only two values were checked, water's binding among O on Ru and CO's barrier to burning among O on Rh (with 0.44 of a layer, against the measured 0.5), and the mean absolute error was 0.18 eV (20% of the mean size) in rev-vdW-DF2, 0.33 (37%) in r²SCAN+rVV10, 0.18 (21%) in optB88-vdW and 0.27 (30%) in RPBE. These are too few for a pass.", "A lower arrangement may exist. A fragment that is no step's reactant has seldom had such a start.", "Of 161 random states and tops on covered faces, a search twice as long from another seed found one lower by over 0.1 eV for 29 (18%), by 1.12 eV at most, and only a higher one for 25. It found one for 1 of the 2 that had none.", "In 14 random cases with no spin in the narrower cells, VASP's r²SCAN+rVV10 gave the saddles' heights over their two ends within 0.008 eV of this program's on average (1.0% of their mean size), and 0.04 eV at worst."], "outcome": "The top is a saddle that was converged on DFT's forces, with a negative curvature along its mode. DFT relaxations from its two sides gave the structures before and after it. Those could stop at 0.05 eV/Å, so either may be a shelf and no true minimum. It's the highest point of a path of several stages, not all of which DFT followed. The reactants are still whole on both sides of this saddle, so it only changes how they're bound. A further search went on from there towards the products, and its top lies 1.86 eV lower in rev-vdW-DF2.", "top_above_the_reactants_eV": {"covered": {"r²SCAN+rVV10": 1.09, "optB88-vdW": 1.05, "RPBE": 1.71}, "clean": {"rev-vdW-DF2": 0.68, "r²SCAN+rVV10": 0.62, "optB88-vdW": 0.8, "RPBE": 1.21}}, "top_above_the_free_molecule_eV": {"covered": {"r²SCAN+rVV10": -0.03, "optB88-vdW": -0.06, "RPBE": 2.19, "signs": "differ"}, "clean": {"rev-vdW-DF2": -0.33, "r²SCAN+rVV10": -0.71, "optB88-vdW": -0.26, "RPBE": 1.54}}, "rise_of_the_top_from_the_clean_face_eV": {"r²SCAN+rVV10": 0.69, "optB88-vdW": 0.2, "RPBE": 0.65, "signs": "agree"}, "rates": {"about": "By transition-state theory, at kT/h over the highest in free energy of the top and the two sides, with no tunnelling, diffusion or count of equivalent paths. Where two fragments meet, a constant is per site, and is to be multiplied by both coverages. The adsorbate's atoms vibrate harmonically on a rigid slab, with imaginary modes and those under 50 cm⁻¹ raised to that, which understates the entropy of what is loosely bound. They leave out the layer's own vibrations and the entropy of its arrangements. The products apart have no energy here, so no rise to them is counted.", "°C": [200, 300, 400], "forward": {"rev-vdW-DF2_zero_point_change_to_the_top_eV": -0.09, "rev-vdW-DF2_prefactor_over_the_top_at_300_°C_per_s": "1.1e+13", "log10_rate_constant_per_s": {"rev-vdW-DF2": [2.5, 4.4, 5.7], "r²SCAN+rVV10": [2.4, 4.3, 5.7], "optB88-vdW": [2.8, 4.7, 6.0], "RPBE": [-4.2, -1.1, 1.0], "range": [7.0, 5.8, 5.0], "range_without_RPBE": [0.4, 0.4, 0.3]}}, "from_the_gas": {"about": "Of an ideal gas that is trapped at every collision, and then either leaves or takes this step, on 15 sites a nm². It assumes a free way to where the path begins, which may be a ready hole in the layer, so the real chance may be orders of magnitude lower.", "collisions_per_site_and_s_at_10_Pa": [4600.0, 4200.0, 3800.0], "log10_chance_per_collision_if_the_way_in_is_free": {"rev-vdW-DF2": [-6.2, -5.8, -5.4], "r²SCAN+rVV10": [-4.0, -4.0, -3.9], "optB88-vdW": [-3.6, -3.7, -3.7], "RPBE": [-27.6, -23.4, -20.5], "range": [24.0, 19.7, 16.8], "range_without_RPBE": [2.6, 2.1, 1.7]}}}, "in_rev-vdW-DF2": {"apart": {"Ir(CH2CHCHCH2)(Cp)*": "no bond to the slab"}, "along_the_path": {"before": {"eV_against_the_top_on_the_structures_mesh": -1.01, "parting_Ir1–C16_Å": 2.21, "bonded": "no bond to the slab"}, "top": {"eV_against_the_top_on_the_structures_mesh": 0.0, "parting_Ir1–C16_Å": 2.18, "bonded": "Ir to 1 Ir"}, "after": {"eV_against_the_top_on_the_structures_mesh": -1.48, "parting_Ir1–C16_Å": 2.22, "bonded": "Ir to 3 Ir"}}, "at_the_top": {"bonds_to_the_slab_Å": {"Ir1–Ir(s)": [2.98]}, "own_bonds_Å": {"Ir1–C2": 2.14, "Ir1–C5": 2.11, "C2–C5": 1.44, "Ir1–C7": 2.14, "C5–C7": 1.43, "Ir1–C9": 2.2, "C7–C9": 1.43, "Ir1–C14": 2.37, "C12–C14": 1.44, "Ir1–C16": 2.18, "C14–C16": 1.44, "Ir1–C18": 2.36, "C16–C18": 1.43, "C12–C20": 1.4, "C18–C20": 1.44}, "bader_charge_e": 0.11, "bader_charges_e": {"Ir1": 0.46, "C2": -0.09, "C5": -0.08, "C7": -0.07, "C9": -0.12, "C12": -0.05, "C14": -0.13, "C16": -0.15, "C18": -0.1, "C20": -0.05}, "work_function_eV": {"the_layer_alone": 4.04, "with_it": 3.53}, "wavenumbers_cm-1": "106i 27 31 50 65 85 105 116 125 157 217 274 303 349 389 440 466 542 573 630 710 758 769 774 790 797 807 832 867 875 907 916 939 944 972 993 1017 1029 1033 1039 1099 1143 1179 1225 1302 1322 1343 1383 1397 1416 1419 1430 2874 2884 2932 3042 3054 3063 3084 3102 3114 3124 3136", "to_the_nearest_spectators_Å": ["H17–H(l) 2.29", "H15–H(l) 2.40", "H19–H(l) 2.54"], "structure_Å": "Ir1 0.00 0.00 2.84; C2 1.87 1.03 2.91; H3 2.60 0.60 2.20; H4 1.85 2.12 2.88; C5 1.61 0.37 4.16; H6 1.41 0.91 5.09; C7 1.37 -1.04 4.10; H8 0.97 -1.56 4.98; C9 1.43 -1.67 2.82; H10 2.29 -1.46 2.16; H11 1.05 -2.68 2.72; C12 -1.96 -0.73 4.62; H13 -2.01 -1.64 5.22; C14 -2.25 -0.66 3.21; H15 -2.71 -1.42 2.59; C16 -2.06 0.71 2.82; H17 -2.42 1.19 1.90; C18 -1.52 1.42 3.95; H19 -1.31 2.49 3.97; C20 -1.57 0.53 5.08; H21 -1.25 0.78 6.09; Ir(s) 0.16 0.66 -0.06; H(l) -4.53 1.90 2.43; H(l) -1.39 -3.42 2.48; H(l) -2.56 4.12 2.48"}}, "notes": ["Ir(CH2CHCHCH2)(Cp)* is bound differently on the clean face (C to 1 Ir), so the two faces' values are of unlike states.", "On the clean face, the saddle's mode hardly changes the reacting Ir–C distance, so it's mainly another motion, such as a turn, a slide or an approach to the slab.", "The two faces' tops are bound in unlike ways, so their difference includes a change of path.", "In RPBE the reactant lies above the free molecule at this structure, so barriers and rates from that state mean little there."], "doubts": ["The barrier to getting through the layer from the gas has no estimate here, and may be what limits this step."], "run_times": ["a search for a fragment's layers with the learned potential PET-MAD (230 atoms): 4,885 s on 16 vCPUs (AMD EPYC).", "anneals by molecular dynamics, and relaxations with a learned potential, and not DFT (180 atoms): 146 s on one shared H100.", "relaxations with a learned potential, and not DFT (180 atoms): 1 s on one shared H100.", "rev-vdW-DF2 relaxation of a slab in our DFT code, 4 runs (180 atoms): 257 to 403 s each on 16 vCPUs (AMD EPYC, Intel Xeon).", "a run of our DFT code that needed more memory (180 atoms): 338 s on 16 vCPUs (AMD EPYC).", "rev-vdW-DF2 single point on a slab in our DFT code, with a search for lower electronic states, 2 runs (180 to 201 atoms): 783 to 884 s each on 32 vCPUs (AMD EPYC).", "a search for a fragment's poses with the learned potential PET-MAD (171 atoms): 1,483 s on 16 vCPUs (Intel Xeon).", "a search for a step's saddles with the learned potential PET-MAD, 3 runs (171 to 201 atoms): 4,284 to 7,698 s each on 16 vCPUs (AMD EPYC, Intel Xeon).", "a search for a fragment's poses among spectators with the learned potential PET-MAD (201 atoms): 678 s on 16 vCPUs (AMD EPYC).", "rev-vdW-DF2 search for a saddle and its ends in our DFT code, with the learned potential PET-MAD choosing the steps, 2 runs (201 atoms): 5,557 to 11,373 s each on 16 vCPUs (Intel Xeon).", "r²SCAN+rVV10 single point on a slab in our DFT code, with a search for lower electronic states (180 atoms): 746 s on 16 vCPUs (AMD EPYC).", "optB88-vdW single point on a slab in our DFT code, with a search for lower electronic states (180 atoms): 331 s on 16 vCPUs (AMD EPYC).", "RPBE single point on a slab in our DFT code, with a search for lower electronic states (180 atoms): 235 s on 16 vCPUs (AMD EPYC).", "rev-vdW-DF2 single point on a slab in our DFT code, with a search for lower electronic states (180 atoms): 118 s on 16 vCPUs (AMD EPYC).", "r²SCAN+rVV10 single point on a slab in our DFT code, with a search for lower electronic states (201 atoms): 756 s on 32 vCPUs (Intel Xeon).", "optB88-vdW single point on a slab in our DFT code, with a search for lower electronic states (201 atoms): 221 s on 32 vCPUs (AMD EPYC).", "RPBE single point on a slab in our DFT code, with a search for lower electronic states (201 atoms): 120 s on 32 vCPUs (AMD EPYC).", "rev-vdW-DF2 force constants of an adsorbate by finite differences in our DFT code, 4 runs (201 atoms): 2,071 to 5,571 s each on 16 vCPUs (AMD EPYC, Intel Xeon)."]}